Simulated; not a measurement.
{"material": "amorphous La₀.₈Hf₀.₂O₁.₃₇N₀.₁₅ on Si", "family": "amorphous insulators on silicon, germanium and other cubic channels", "design": {"channel": "Si", "host": "La", "guest": "Hf", "share": 0.2, "nitrogen": 0.1}, "what": "one cell of amorphous La₀.₈Hf₀.₂O₁.₃₇N₀.₁₅", "formula": "Hf7La29N5O50", "method": "Quenched from the melt with the learned potential PET-MAD, which also gave the vibrations, and relaxed with its cell in r²SCAN (our DFT code). The gap with vibrations is from one snapshot, so its difference from the gap at rest is noisy. A gap is at Γ. It passes over one filled level for every 20 anions, and up to as many empty ones that are spread over fewer than ten atoms. The optical permittivity is from r²SCAN in VASP.", "check_against_measurements": {"summary": "This method failed its check, against internal photoemission from one group on 12 channels and photoemission from seven groups on silicon. Between channels, a change in the insulator's conduction edge over the channel's valence edge was 0.68 eV off (root mean square), where 0.5 was allowed and predicting no change gives 0.70. A change of insulator was 0.69 eV off for electrons, against 0.64, and 0.87 for holes, against 0.92. Without silica, both were about twice as far off as predicting no change. Against internal photoemission, the conduction edges of insulators other than silica lay 0.5 eV too low on silicon, on average, and 0.5 eV too high on germanium. Barriers for holes were 0.7 eV too high on average, and Al₂O₃'s and HfO₂'s on silicon 0.9 to 2.3 eV too high. Nine of the alloy channels weren't compared, SiGe among them. The channel's gap, which the barrier for electrons subtracts, is unchecked, as are the density, the permittivity and the bonds.", "properties": {}}, "caveats": ["By our own rule, a cell is partly crystallised if its cations' strongest Bragg peak is over half a perfect crystal's. Glassy ones have 0.15 to 0.4 of it, and some lie between.", "The hybrid's gaps of these glasses can miss those of real films by about 2 eV either way. Silica's is 9.9 eV against a measured 8.9 (Afanas'ev and Stesmans, 2000)."], "quench_ps": 13.8, "partly_crystallised": true, "density_g_cm3": 7.026, "optical_permittivity_zz": 4.699, "gap_ev": {"r2scan": 3.035, "hse06": 3.808, "dielectric_dependent_pbe0": 4.26, "dielectric_dependent_pbe0_with_vibrations": 3.86}, "cations": {"Hf": {"anions_around": 6.143, "median_bond_angstrom": 2.105}, "La": {"anions_around": 6.828, "median_bond_angstrom": 2.508}}, "largest_force_left_ev_angstrom": 0.047, "structure_from_learned_potential": {"lattice_angstrom": [[11.359, 0.0, 0.0], [0.0, 11.359, 0.0], [0.0, 0.0, 11.359]], "sites_fractional": [["La", 0.3767, 0.9662, 0.1016], ["La", 0.3974, 0.8652, 0.7826], ["N", 0.715, 0.2413, 0.0383], ["O", 0.0841, 0.0321, 0.4279], ["La", 0.2016, 0.6878, 0.5984], ["O", 0.2004, 0.4405, 0.2876], ["La", 0.7077, 0.8081, 0.8647], ["O", 0.4733, 0.0053, 0.4477], ["La", 0.3974, 0.818, 0.368], ["La", 0.5319, 0.6858, 0.0678], ["N", 0.9575, 0.7913, 0.8878], ["O", 0.7234, 0.5957, 0.9701], ["La", 0.0103, 0.4236, 0.3825], ["La", 0.1544, 0.7515, 0.9742], ["O", 0.9463, 0.6213, 0.3618], ["O", 0.8583, 0.0193, 0.6418], ["O", 0.261, 0.9304, 0.9343], ["Hf", 0.266, 0.5919, 0.2108], ["O", 0.2609, 0.492, 0.6272], ["O", 0.0816, 0.0587, 0.076], ["La", 0.824, 0.2077, 0.8403], ["O", 0.4719, 0.142, 0.9671], ["O", 0.9143, 0.4707, 0.0412], ["O", 0.0252, 0.2635, 0.8856], ["N", 0.7475, 0.0222, 0.1738], ["O", 0.6901, 0.6734, 0.2622], ["O", 0.2798, 0.304, 0.8157], ["O", 0.3905, 0.7517, 0.5651], ["La", 0.9114, 0.9526, 0.0496], ["O", 0.5499, 0.3479, 0.3454], ["Hf", 0.6316, 0.0735, 0.035], ["La", 0.4771, 0.2354, 0.7675], ["La", 0.9572, 0.1535, 0.5197], ["La", 0.8828, 0.6444, 0.1614], ["O", 0.2533, 0.7079, 0.8016], ["Hf", 0.6973, 0.8655, 0.2461], ["O", 0.1077, 0.61, 0.1257], ["N", 0.7477, 0.6284, 0.7146], ["O", 0.6738, 0.1998, 0.697], ["La", 0.4418, 0.3157, 0.0874], ["O", 0.736, 0.8653, 0.4236], ["La", 0.1106, 0.4074, 0.0325], ["La", 0.2713, 0.0761, 0.5551], ["N", 0.512, 0.6583, 0.8485], ["O", 0.528, 0.8601, 0.2168], ["O", 0.1087, 0.51, 0.8541], ["O", 0.4526, 0.2438, 0.5425], ["O", 0.004, 0.7684, 0.5651], ["La", 0.9097, 0.5797, 0.8415], ["Hf", 0.4984, 0.1635, 0.3724], ["O", 0.9683, 0.2374, 0.307], ["O", 0.6005, 0.8521, 0.6932], ["O", 0.5817, 0.4796, 0.1197], ["O", 0.099, 0.1251, 0.6847], ["O", 0.2433, 0.24, 0.0798], ["O", 0.3293, 0.7444, 0.1212], ["O", 0.7755, 0.4328, 0.2318], ["Hf", 0.6128, 0.5126, 0.296], ["O", 0.4403, 0.5816, 0.294], ["O", 0.5374, 0.903, 0.9763], ["Hf", 0.7397, 0.4203, 0.0456], ["La", 0.1882, 0.1306, 0.9103], ["La", 0.8231, 0.6921, 0.5019], ["La", 0.771, 0.2112, 0.2498], ["O", 0.6666, 0.5425, 0.4665], ["O", 0.5243, 0.1302, 0.1969], ["O", 0.6829, 0.1644, 0.434], ["O", 0.7531, 0.0215, 0.9122], ["O", 0.3284, 0.2038, 0.3457], ["La", 0.3406, 0.5182, 0.8353], ["O", 0.7521, 0.8002, 0.0855], ["La", 0.0188, 0.914, 0.7093], ["O", 0.5164, 0.3988, 0.9061], ["La", 0.1154, 0.3476, 0.7035], ["O", 0.2111, 0.8977, 0.6332], ["O", 0.1458, 0.3, 0.5006], ["O", 0.3991, 0.0556, 0.7118], ["O", 0.5404, 0.4561, 0.6752], ["La", 0.6751, 0.348, 0.5501], ["La", 0.1533, 0.1425, 0.251], ["La", 0.3327, 0.3915, 0.4517], ["La", 0.0781, 0.838, 0.3567], ["O", 0.8979, 0.3543, 0.5534], ["Hf", 0.6294, 0.5193, 0.8228], ["O", 0.3143, 0.4983, 0.056], ["O", 0.2592, 0.9437, 0.2798], ["O", 0.7731, 0.404, 0.8558], ["O", 0.9765, 0.8263, 0.1919], ["La", 0.6566, 0.0095, 0.58], ["O", 0.2252, 0.6917, 0.367], ["La", 0.5584, 0.6594, 0.6084]]}, "structure_after_r2scan": {"lattice_angstrom": [[11.366, -0.268, -0.111], [-0.268, 11.29, -0.136], [-0.111, -0.136, 11.331]], "sites_fractional": [["La", 0.374, 0.969, 0.1175], ["La", 0.4049, 0.8618, 0.7948], ["N", 0.7135, 0.2501, 0.0313], ["O", 0.0779, 0.0471, 0.3868], ["La", 0.197, 0.6857, 0.5854], ["O", 0.1982, 0.4308, 0.2883], ["La", 0.7118, 0.8154, 0.8691], ["O", 0.4781, 0.0188, 0.458], ["La", 0.4218, 0.8212, 0.3783], ["La", 0.5331, 0.6891, 0.0728], ["N", 0.9549, 0.8035, 0.8968], ["O", 0.7074, 0.6033, 0.9719], ["La", 0.0238, 0.4355, 0.3982], ["La", 0.1514, 0.7589, 0.9836], ["O", 0.9655, 0.6212, 0.369], ["O", 0.8641, 0.9528, 0.5912], ["O", 0.2636, 0.9351, 0.9404], ["Hf", 0.2647, 0.5892, 0.2153], ["O", 0.238, 0.4854, 0.6121], ["O", 0.091, 0.9012, 0.1288], ["La", 0.822, 0.2193, 0.8471], ["O", 0.4688, 0.1424, 0.961], ["O", 0.9096, 0.4828, 0.0245], ["O", 0.027, 0.2371, 0.8942], ["N", 0.7516, 0.034, 0.1768], ["O", 0.6849, 0.6765, 0.2461], ["O", 0.2832, 0.3036, 0.8026], ["O", 0.3921, 0.7651, 0.5829], ["La", 0.9136, 0.9621, 0.0611], ["O", 0.5932, 0.3464, 0.3596], ["Hf", 0.6321, 0.0753, 0.0367], ["La", 0.4802, 0.2366, 0.7617], ["La", 0.9485, 0.1288, 0.4983], ["La", 0.885, 0.647, 0.1684], ["O", 0.2405, 0.7185, 0.7932], ["Hf", 0.7122, 0.8713, 0.2558], ["O", 0.1049, 0.6186, 0.1421], ["N", 0.7328, 0.646, 0.7192], ["O", 0.6785, 0.1944, 0.6936], ["La", 0.4335, 0.3117, 0.0827], ["O", 0.6571, 0.8338, 0.4389], ["La", 0.0943, 0.4006, 0.0251], ["La", 0.2647, 0.0675, 0.5369], ["N", 0.4987, 0.6635, 0.8529], ["O", 0.5356, 0.864, 0.2152], ["O", 0.1025, 0.4925, 0.8482], ["O", 0.4571, 0.245, 0.5385], ["O", 0.9894, 0.6993, 0.6389], ["La", 0.9133, 0.5955, 0.8159], ["Hf", 0.513, 0.1711, 0.3744], ["O", 0.9704, 0.2605, 0.2973], ["O", 0.5973, 0.869, 0.7081], ["O", 0.5744, 0.4716, 0.1231], ["O", 0.0835, 0.1106, 0.6712], ["O", 0.2305, 0.2123, 0.073], ["O", 0.3328, 0.74, 0.1307], ["O", 0.781, 0.4537, 0.2169], ["Hf", 0.6212, 0.5164, 0.298], ["O", 0.4455, 0.5641, 0.314], ["O", 0.5421, 0.9084, 0.9805], ["Hf", 0.7318, 0.4319, 0.0339], ["La", 0.211, 0.1241, 0.8808], ["La", 0.8411, 0.7223, 0.4899], ["La", 0.7684, 0.2341, 0.2482], ["O", 0.698, 0.5518, 0.4624], ["O", 0.5348, 0.1345, 0.1947], ["O", 0.7004, 0.1616, 0.4355], ["O", 0.7621, 0.0291, 0.9172], ["O", 0.3635, 0.2415, 0.3142], ["La", 0.3269, 0.5229, 0.834], ["O", 0.772, 0.8121, 0.091], ["La", 0.0179, 0.899, 0.7092], ["O", 0.507, 0.4022, 0.8962], ["La", 0.1084, 0.3333, 0.6903], ["O", 0.158, 0.886, 0.5529], ["O", 0.1709, 0.2692, 0.4876], ["O", 0.3491, 0.0606, 0.7238], ["O", 0.5378, 0.4648, 0.6573], ["La", 0.694, 0.3592, 0.5585], ["La", 0.1691, 0.19, 0.27], ["La", 0.3527, 0.4006, 0.4602], ["La", 0.1014, 0.85, 0.325], ["O", 0.9192, 0.3394, 0.5661], ["Hf", 0.6169, 0.5331, 0.8158], ["O", 0.3009, 0.4914, 0.0541], ["O", 0.2901, 0.9629, 0.3059], ["O", 0.7583, 0.4148, 0.8395], ["O", 0.8836, 0.8398, 0.3112], ["La", 0.6577, 0.0056, 0.5769], ["O", 0.2385, 0.6906, 0.3666], ["La", 0.5716, 0.678, 0.5926]]}, "run_times": ["r²SCAN and HSE06 on the channel's crystal in our DFT code (8 atoms): 26 s on 16 vCPUs (Intel Xeon).", "melt, quench and vibrations of the glass with PET-MAD, 6 runs (91 atoms): 1,690 to 2,629 s each on 4 vCPUs (AMD EPYC).", "r²SCAN relaxation of the glass in our DFT code, 6 runs (91 atoms): 607 to 926 s each on 16 vCPUs (AMD EPYC, Intel Xeon).", "levels of the glass in our DFT code, once with HSE06 and twice with dielectric-dependent PBE0, 6 runs (91 atoms): 350 to 591 s each on 16 vCPUs (AMD EPYC, Intel Xeon).", "melt and quench of the insulator on the channel with PET-MAD, 10 runs (204 atoms): 463 to 1,085 s each on 16 vCPUs (AMD EPYC, Intel Xeon).", "r²SCAN relaxation of the stack in our DFT code, 10 runs (204 atoms): 148 to 405 s each on 16 vCPUs (AMD EPYC, Intel Xeon)."]}